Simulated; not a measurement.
{"formula": "Ba2CaCu2MoO8", "space_group": "P4/mmm", "property": "relaxed structure and formation energy", "method": {"name": "r²SCAN+U (U = 3 eV on Cu and 2.7 eV on Mo)", "program": "dft", "known_error": "On oxides, oxysalts and halides of mono- and divalent Cu in our tests, each left out of the fit of its elements' energies, it missed measured formation enthalpies by 0.02 eV per atom on average. Its competing phases and elements may have used any of our builds. Put on one zero, their energies agreed within 0.13 meV per atom in nine of ten, but about one magnetic run in fifty ended in another state."}, "notes": ["A learned potential took the relaxation's first steps, and DFT finished it. No distortion of lower symmetry was looked for, except any that an order of spins or orbitals brings, so the crystal may be unstable against one.", "The hull is built from a list of measured and predicted phases of these elements, in the same method. Most of those were relaxed by a learned potential and then loosely by DFT, which in a few left the potential's cell as it was.", "The energies of the metals with a U, and of O₂, F₂ and Cl₂, each have a shift that is fitted to measured formation enthalpies.", "The states at the Fermi level are averaged over about 0.1 eV.", "A label such as O1 counts that element's sites, in the structure's order.", "The formation energy is relative to bcc Ba, fcc Ca, Cu's fitted energy, Mo's fitted energy and O₂'s fitted energy.", "Our list of phases has no other structure of this formula, so none was compared.", "The relaxed crystal is itself among the listed phases, one from the Materials Project.", "r²SCAN+U can choose the wrong magnetic order, or give one to a crystal that really has none."], "caution": "Some of these results are doubtful; see the notes after them.", "structure": {"cell": {"a": 3.892, "c": 12.158}, "sites": [["Ba", "2g", 0, 0, 0.287], ["Ca", "1a", 0, 0, 0], ["Cu", "2h", 0.5, 0.5, 0.1248], ["Mo", "1d", 0.5, 0.5, 0.5], ["O", "2e", 0, 0.5, 0.5], ["O", "2h", 0.5, 0.5, 0.3467], ["O", "4i", 0, 0.5, 0.1273]], "relaxed_in": "r²SCAN+U (U = 3 eV on Cu and 2.7 eV on Mo)", "before_relaxation": {"source": "a calculated one from the Materials Project", "space_group": "P4/mmm", "cell": {"a": 3.93, "c": 12.426}, "sites": [["Ba", "2g", 0, 0, 0.2867], ["Ca", "1a", 0, 0, 0], ["Cu", "2h", 0.5, 0.5, 0.1212], ["Mo", "1d", 0.5, 0.5, 0.5], ["O", "2e", 0, 0.5, 0.5], ["O", "2h", 0.5, 0.5, 0.3463], ["O", "4i", 0, 0.5, 0.1263]]}}, "values": {"formation_energy_eV_per_atom": -2.231, "energy_above_hull_meV_per_atom": 90, "band_gap_eV": 0.0, "states_at_fermi_level_per_eV_per_atom": 0.11, "unenhanced_sommerfeld_coefficient_mJ_per_K2_per_mol_of_atoms": 0.25, "density_g_per_cm3": 6.0, "volume_Å3_per_atom": 13.15, "magnetic_order": "ferrimagnetic", "kind_of_order_is_decided_in_this_method": false, "net_moment_μB_per_formula_unit": 0.03, "dimensions_of_bonding": 3, "is_polar": false, "nearest_neighbours_Å": {"Mo–O": 1.86, "Cu–O": 1.95, "Ca–O": 2.49, "Ba–O": 2.75}, "neighbours": {"Ba": "12 O (4 at 2.75, 4 at 2.85 and 4 at 3.24 Å) [distorted BaO₁₂ cuboctahedron]", "Ca": "8 O at 2.49 Å [CaO₈ cube]", "Cu": "5 O (4 at 1.95 and 1 at 2.70 Å) [CuO₄ square]", "Mo": "6 O (2 at 1.86 and 4 at 1.95 Å) [MoO₆ octahedron]", "O1": "2 Mo at 1.95 Å (180° apart) and 4 Ba at 3.24 Å", "O2": "1 Mo at 1.86 Å, 1 Cu at 2.70 Å and 4 Ba at 2.85 Å", "O3": "2 Cu at 1.95 Å (178° apart), 2 Ca at 2.49 Å and 2 Ba at 2.75 Å"}, "shortest_distances_of_other_pairs_Å": {"Cu–Cu": 3.03, "Ca–Cu": 3.14, "Ba–Cu": 3.39, "Ba–Ca": 3.49, "Ba–Mo": 3.78, "Ba–Ba": 3.89, "Ca–Ca": 3.89, "Mo–Mo": 3.89}, "lowest_mixture_of_other_formulas": [{"formula": "Ba2CaMoO6", "space_group": "Fm-3m", "share_of_atoms": 0.714, "formation_energy_eV_per_atom": -2.923, "structure_is_from": "the Materials Project"}, {"formula": "CuO", "space_group": "C2/c", "share_of_atoms": 0.286, "formation_energy_eV_per_atom": -0.813, "structure_is_from": "the Materials Project"}], "energy_above_that_mixture_meV_per_atom": 90}, "notes_on_the_results": {"notes": ["Another order lies about as low in the rougher runs, and the net moment is small, so the kind of order isn't decided.", "Through its 12 O, Ba shares faces with 5 Ba, 1 Ca, 4 Cu and 4 Mo, and corners with 8 Ba and 4 Ca. Through its 8 O, Ca shares faces with 2 Ba, edges with 4 Ca and 8 Cu, and corners with 8 Ba. Through its 5 O, Cu shares faces with 4 Ba, edges with 4 Ca, and corners with 4 Cu (Cu–O–Cu 178°) and 1 Mo. Through its 6 O, Mo shares faces with 8 Ba, and corners with 2 Cu and 4 Mo (Mo–O–Mo 180°).", "Occupations of the d shells' natural orbitals, out of 1 for each spin, with U = 3 eV on Cu and 2.7 eV on Mo: Cu, majority 1.00 × 3, 0.98, 0.94 and minority 1.00 × 3, 0.97, 0.47; Mo, majority 0.45, 0.42, 0.38 × 3 and minority 0.42 × 2, 0.38 × 3.", "The electrons with a U may settle in several states, and this is the lowest that a search found in this cell.", "The crystal comes out as a metal with its U, which suits insulators: a U favours moments, and an order of charges or orbitals that would open a gap can be missed."]}, "run_times": {"relaxation_and_ground_state": ["The learned potential PET-MAD, first guess at the structure, which DFT may not use (14 atoms): 12 s on 4 vCPUs (AMD EPYC).", "r²SCAN+U single point, 8 runs: from 12 s (14 atoms, 50 k-points, spin-polarised) to 35 s (28 atoms, 25 k-points, spin-polarised, light settings) on 4 vCPUs (AMD EPYC), summing to 3.2 min.", "r²SCAN+U single point, 11 runs (spin-polarised): from 14 s (28 atoms, 72 k-points, light settings) to 46 s (28 atoms, 243 k-points) on 16 vCPUs (AMD EPYC), summing to 3.7 min.", "r²SCAN+U search for the lowest filling of the orbitals, 2 runs (spin-polarised, light settings): 38 s (28 atoms, 9 k-points) and 2.1 min (14 atoms, 16 k-points) on 4 vCPUs (AMD EPYC).", "r²SCAN+U relaxation, 2 runs (spin-polarised, 5 steps): 20 s (14 atoms, 196 k-points) and 45 s (28 atoms, 100 k-points) on 16 vCPUs (AMD EPYC).", "r²SCAN+U single point with band energies (28 atoms, 243 k-points, bands at 65 k-points, spin-polarised): 64 s on 16 vCPUs (AMD EPYC).", "Together these used 2.0 vCPU-hours."]}}